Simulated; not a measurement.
{"formula": "LaNbO4", "space_group": "C2/c", "property": "point defect", "of": {"defect": "W on Nb's site"}, "method": {"name": "HSE06 supercell at one k-point, with the atoms held where r²SCAN left them after a search in PBEsol, and corrected for its size", "program": "VASP 6.6.1, with our DFT code for the band gap and the permittivities, and pydefect 0.10.1 for the correction", "known_error": "Twenty donors' levels were 0.13 eV from measured ones on average, but the eight deeper than 0.1 eV were 0.3 off and the worst 1.2."}, "notes": ["Charges from +1 to −1 were calculated, in a supercell of 60 atoms whose images lie 10.3 Å apart. There, at one mean-value k-point, away from Γ, VASP relaxed ten defect structures with PBEsol, and then, with r²SCAN, the best at each charge that the defect held. A relaxation stops, often at its first step in the second functional, once it is predicted to gain under 4 meV more in the first or 8 meV in the second, and that gain is counted. One that runs out of steps may have up to 50 meV left. The size correction (after Kumagai and Oba) uses a static permittivity of 14 to 41 by axis.", "Only the nearest neighbours are listed, so longer bonds may be left out.", "In such a compound of Nb, HSE06's gap may be too wide as well as too narrow, and the levels' depths err with it.", "The remaining notes are on the crystal's structure and ground state.", "In a wide-gap oxide of Ti, V, Nb, Ta, Mo or W, the gap in r²SCAN is typically 0 to 15% below the measured edge of absorption, by our tests."], "values": {"host_band_gap_eV": 5.37, "transition_levels": [{"charges": "+1/0", "above_valence_band_eV": 4.06, "below_conduction_band_eV": 1.31}]}, "structure": {"cell": {"a": 7.401, "b": 11.563, "c": 5.241, "beta": 131.53}, "sites": [["La", "4e", 0, 0.1287, 0.25], ["Nb", "4e", 0, 0.6069, 0.25], ["O", "8f", 0.1497, 0.2949, 0.6602], ["O", "8f", 0.2386, 0.4665, 0.179]], "relaxed_in": "r²SCAN", "starting_structure": "a measured one from the Crystallography Open Database"}, "ground_state": {"method": "r²SCAN", "program": "our DFT code", "energy_above_hull_meV_per_atom": 0, "magnetic_order": "none"}, "notes_on_the_results": {"notes": ["VASP then ran HSE06 on three of the defect's structures and on the perfect cell, with the atoms held. Those are the states that were stable in r²SCAN or might become so, and the hybrid hasn't tested any other charge. The valence-band top is the perfect cell's highest level, moved by r²SCAN's step from its k-point to the true top, and the gap of 5.4 eV is HSE06's by our DFT code.", "As the Fermi level rises through the gap, the defect's charge goes from +1 to 0. (+1/0) lies 4.06 eV above the valence-band top and 1.31 eV below the conduction-band bottom. No negative state was found to be stable in the gap (though the crossing (0/−1) lies only 0.06 eV inside the conduction band).", "Counting from the valence-band top, the study from r²SCAN's energies, in the same gap, has (+1/0) at 4.15 eV; (0/−1) at 5.19 eV.", "At a charge of +1, it has 4 O at 1.79 to 1.84 Å, where Nb had 4 O at 1.85 to 1.91 Å. At a charge of 0, with one unpaired electron and 86% of the atoms' spin on one W, it has 4 O at 1.88 Å, where Nb had 4 O at 1.85 to 1.91 Å.", "Where W has a partly filled d or f shell, its levels are less sure, since its structures and spins are r²SCAN's, and a hybrid too can misplace such a shell. At a charge of −1 the extra electrons spread widely from each of the search's usual starting structures that settled in PBEsol, whose conduction band lies too low. So four distorted starting structures were relaxed again at a k-point where that band lies 0.18 eV higher. The lowest structure that kept those electrons localised was relaxed in r²SCAN at the usual k-point, and kept them there too."]}, "run_times": {"this_property": ["Our DFT code, r²SCAN single point (12 atoms, 60 k-points): 9 s on 4 vCPUs (AMD EPYC).", "Our DFT code, HSE06 single point with band energies (12 atoms, 32 k-points, bands at 6 k-points): 83 s on 16 vCPUs (AMD EPYC).", "Our DFT code, r²SCAN single point with band energies (12 atoms, 128 k-points, bands at 4 k-points): 12 s on 4 vCPUs (AMD EPYC).", "Our DFT code, r²SCAN DFPT Γ-point phonons, permittivity and Born charges with their ground state (12 atoms, 60 k-points, further k-points of its own for the field's response): 13 s on 16 vCPUs (AMD EPYC).", "Our DFT code, r²SCAN DFPT Γ-point phonons with their ground state (12 atoms, 224 k-points): 48 s on 16 vCPUs (Intel Xeon).", "pydefect, finite-size charge corrections, 12 runs: 2 to 3 s each on 4 vCPUs (AMD EPYC), summing to 27 s.", "Its runs, timed or not, include those on the perfect crystal, and the semilocal search for the defect's structures."]}}